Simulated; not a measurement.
{"formula": "TiNiZnAl", "space_group": "F-43m", "property": "optical response and colour of a metal", "method": {"name": "r²SCAN", "program": "dft", "known_error": "In our tests on 21 metals, its reflectance near 633 nm missed the measured one by 4 percentage points in the median, but by 19 to 28 in copper, TiN and AuAl₂, and in an earlier test by 38 in VN."}, "notes": ["The spectrum is that of independent particles, without local fields or spin–orbit coupling. The free electrons' damping isn't calculated, but taken as 0.1 eV. The transitions between bands are smeared by 0.1 eV, and their lifetimes, which would smooth peaks and dips, are left out.", "A reflectance is a flat surface's at normal incidence, and the colour is that of its mirror reflection in daylight. They and ε are means over polarisations. The film is free-standing and has that mean ε, and the sunlight is AM1.5G. The sphere is far smaller than the wavelength, and a value for a range is a mean over photon energy. The dip is the lowest clear local minimum from 390 to 750 nm, and its place is only rough.", "The lowest plasmon is taken as the first energy at which ε₁ rises through zero with an ε₂ under 2, or under 5 if that zero is sharp. The strongest peak of energy loss can lie far higher. Over 8 eV ε₁ often grazes zero, so the plasmon can be many eV wide, and another zero could have counted. Its energy hasn't been tested against measurement."], "values": {"unscreened_plasma_energy_of_free_electrons_eV": 4.46, "lowest_plasmon_eV": 15.67, "interband_onset_eV": null, "reflectance_percent": {"450 nm": 49, "550 nm": 42, "633 nm": 45, "650 nm": 46}, "permittivity_at_633_nm": {"ε1": 4.6, "ε2": 16}, "dip_in_reflectance": {"wavelength_nm": 560, "reflectance_percent": 42}, "interband_ε2": {"0.5 eV": 4.7, "0.75 eV": 6.8, "1 eV": 25, "1.25 eV": 31, "1.5 eV": 21, "2 eV": 15, "3 eV": 16, "5 eV": 10}, "colour_CIELAB": {"L*": 72, "a*": 2, "b*": -4, "C*": 4}, "sunlight_absorbed_by_an_opaque_piece_percent": 49, "daylight_through_a_10_nm_film_percent": 29, "absorption_of_a_small_sphere_in_water_um2_per_um3": {"400 to 700 nm": 12, "700 to 1350 nm": 5.6}, "mean_interband_ε2_from_800_to_2500_nm": 19}, "structure": {"cell": {"a": 5.993}, "sites": [["Ti", "4a", 0, 0, 0], ["Ni", "4c", 0.25, 0.25, 0.25], ["Zn", "4d", 0.75, 0.75, 0.75], ["Al", "4b", 0.5, 0.5, 0.5]], "relaxed_in": "r²SCAN", "starting_structure": "a calculated one from the Open Quantum Materials Database"}, "ground_state": {"method": "r²SCAN", "program": "dft", "energy_above_hull_meV_per_atom": 65, "magnetic_order": "none"}, "notes_on_the_results": {"notes": ["The mean ε₁ first rises through zero at 0.74 eV, but with an ε₂ of 11 that is too damped to count as a plasmon. The lowest zero that is sharp, or has little loss, is the plasmon at 15.67 eV.", "Up to 8 eV, the mean ε₂ of the transitions between bands has local peaks of 31 at 1.2 eV, 19 at 3.5 eV and 11 at 6.3 eV. It is already over 1 at 0.3 eV, the lowest energy that is looked at, so no onset is given. A clear window, in which it stays under 1 just above the plasmon, is looked for only where the plasmon lies under 5 eV.", "Between 0.5 and 5 eV, a small sphere of it in water absorbs with its most prominent peak at 0.72 eV, where its cross-section for each volume is 6.8 μm² per μm³ and ε is −2.3 + 11i. By 5 eV that cross-section has risen further, to 54. The sphere's plasmon needs ε₁ near −3.5 and a small ε₂."]}, "run_times": {"this_property": ["r²SCAN single point with independent-particle optics (4 atoms, 10×10×10 k-mesh, 51 bands, k·p interpolation between the k-points): 31 s on 4 vCPUs (AMD EPYC)."]}}